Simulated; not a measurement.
{"material": "amorphous Ti₉₂Nb₈ oxide", "nominal_atomic_percent": {"Nb": 2.63, "O": 67.11, "Ti": 30.26}, "how_its_cells_were_made": "The learned potential PET-MAD-S 1.6 cooled 6 melts of about 100 atoms (starting temperature 2900 to 3000 K) at 63 to 67 K/ps, with its pressure corrected to DFT's, to 45% of their starting temperature, and then to 300 K in a few ps. VASP, in r²SCAN+rVV10 without spin, then relaxed each glass's atoms and volume at 0 K. Springs kept the hot anions from pairing. So fast a quench leaves more disorder than a real glass has, and the composition may really crystallise or unmix.", "cell": "Number 3 of 6. One cell's values scatter about the glass's.", "atoms_in_the_cell": {"Nb": 2, "O": 67, "Ti": 31}, "structure": {"method": "A learned potential's quench, last relaxed in r²SCAN+rVV10 by our DFT code.", "cubic_cell_side_angstrom": 10.37, "positions_angstrom": {"Nb": [[3.4, 10.04, 10.3], [6.71, 4.73, 3.85]], "O": [[7.74, 8.38, 1.56], [7.69, 8.29, 4.29], [1.25, 10.33, 4.76], [5.06, 6.66, 6.5], [8.44, 5.29, 3.12], [2.78, 8.5, 9.48], [7.03, 3.01, 4.49], [5.09, 7.8, 4.4], [10.17, 2.35, 8.71], [5.76, 5.19, 2.33], [6.64, 5.21, 8.12], [9.74, 5.2, 0.91], [3.3, 6.05, 3.15], [5.4, 9.57, 10.21], [10.06, 1.43, 6.26], [2.46, 5.1, 5.2], [3.53, 0.34, 4.02], [6.09, 3.04, 0.78], [3.08, 3.11, 9.33], [4.77, 5.07, 10.16], [3.36, 3.99, 1.81], [2.64, 7.72, 5.79], [0.38, 3.0, 0.91], [0.79, 4.13, 6.94], [0.7, 7.66, 7.78], [9.22, 0.67, 0.64], [6.06, 9.21, 6.92], [2.21, 2.68, 4.63], [8.26, 3.51, 6.93], [0.89, 1.1, 2.67], [7.41, 1.09, 9.0], [7.3, 1.05, 6.39], [2.9, 6.17, 8.21], [9.69, 5.56, 5.52], [8.86, 0.27, 3.63], [4.57, 1.64, 6.12], [4.85, 4.77, 4.68], [0.89, 4.99, 3.18], [5.04, 7.5, 1.35], [4.37, 0.58, 8.66], [1.75, 0.82, 9.58], [8.23, 7.41, 7.03], [5.36, 7.34, 9.03], [9.26, 5.4, 8.56], [6.1, 0.08, 4.01], [4.03, 4.21, 7.29], [5.68, 3.0, 8.8], [6.62, 0.58, 1.72], [2.28, 6.57, 0.84], [7.59, 8.82, 9.21], [2.09, 10.19, 6.95], [7.21, 6.0, 5.22], [1.23, 5.01, 9.4], [1.9, 8.18, 3.29], [3.87, 9.66, 1.89], [1.65, 9.83, 1.08], [4.7, 2.45, 3.43], [3.91, 1.46, 0.96], [9.87, 9.96, 7.99], [7.37, 6.19, 0.21], [10.02, 7.63, 10.07], [9.96, 7.25, 2.62], [10.02, 3.07, 4.12], [8.21, 3.41, 9.93], [10.22, 8.09, 5.13], [2.31, 2.19, 7.21], [8.36, 2.77, 2.08]], "Ti": [[4.31, 2.39, 7.94], [9.2, 8.33, 8.39], [6.71, 4.44, 9.85], [8.58, 1.9, 7.47], [4.23, 5.97, 1.47], [7.54, 9.66, 2.96], [6.16, 1.53, 5.14], [0.55, 1.08, 0.81], [4.82, 0.81, 2.58], [9.06, 6.94, 4.36], [1.48, 6.62, 2.47], [2.14, 9.91, 2.93], [3.45, 3.94, 3.75], [8.34, 5.44, 7.09], [0.77, 4.35, 5.14], [3.87, 6.59, 5.01], [7.66, 1.81, 0.69], [6.33, 7.9, 0.1], [9.74, 3.91, 2.36], [4.22, 3.2, 0.42], [1.65, 7.0, 9.28], [6.22, 10.13, 8.56], [10.08, 4.03, 9.72], [8.96, 6.92, 1.02], [1.22, 8.64, 6.19], [10.22, 1.21, 4.36], [6.37, 7.88, 5.74], [0.95, 0.99, 7.93], [4.83, 5.89, 8.13], [2.74, 1.14, 5.57], [2.28, 4.27, 7.94]]}}, "density": {"method": "The volume that VASP's r²SCAN+rVV10 gave after the learned potential's quench.", "known_error": "It was 4% from the measured density (root mean square) in 45 oxide glasses and dense films.", "g_per_cm3": 4.08}, "thermal_conductivity": {"method": "Calculated by the harmonic theory of Allen and Feldman, in r²SCAN+rVV10 without spin, by our plane-wave PAW DFT code. That relaxed the cell's atoms again at its volume, to 0.003 eV/Å, and found its force constants by perturbation theory, at 500 eV and Γ. They were interpolated to 4×4×4 wavevectors, with the long-ranged forces of the Born charges. A mode's diffusivity sums its couplings to the others by the heat flux, and we gave that sum's delta function a Gaussian's standard deviation of 1.2 meV, which is four spacings of the lower half of the modes. The modes have Bose–Einstein statistics, and the structure is frozen at every temperature. Anharmonicity, the long free paths of sound waves, any electrons' heat and a film's interfaces are left out.", "known_error": "It usually reads low, and it failed its check on films. For about 55 bulk oxide glasses at room temperature, it gave a median 0.8 of the measured value, and 0.65 to 1.1 for eight in ten. About a quarter of those were measured as diffusivities, which we multiplied by our own heat capacities. For 19 oxide and nitride films the median was 0.8 too, but that range was 0.5 to 1.6, and it predicted the changes between one laboratory's films no better than assuming none. In–Zn and In–Ga–Zn oxides read 0.45 to 0.75, and no oxide of Hf or Zr could be checked. Other temperatures are nearly unchecked, and the cold values can be much lower still, as Si₃N₄'s was at 100 K.", "at_300_k_w_per_m_k": 1.28, "along_x_y_and_z_at_300_k_w_per_m_k": [1.3, 1.27, 1.28], "by_temperature_w_per_m_k": {"100 K": 0.543, "150 K": 0.821, "200 K": 1.03, "250 K": 1.18, "300 K": 1.28, "400 K": 1.42, "500 K": 1.49, "600 K": 1.54}}, "dielectric_response": {"method": "Perturbation theory in r²SCAN+rVV10 by our DFT code, on a shifted 2×2×2 mesh, with the ions' part from the harmonic modes at Γ. One soft mode can dominate that part in a cell.", "known_error": "These weren't themselves checked against measurements. In 356 oxide cells both constants were a median 2% above those of a method in VASP, whose static constant erred by about 25% against measured oxides. That one was 1.6 to 1.8 times too high for five of nine films with much La or Zr, and only 0.4 to 0.6 of the four highest measured constants, those of Nb₂O₅, SrTa₂O₆, LaLuO₃ and a bismuth borate.", "electronic_dielectric_constant": 5.88, "static_dielectric_constant": 37.2, "mean_born_charges_e": {"Nb": 6.7, "O": -2.75, "Ti": 5.52}}, "run_times": ["r²SCAN+rVV10 relaxation, perturbation theory with a field and Allen–Feldman sums in our DFT code (100 atoms): 444 s on 16 vCPUs (AMD EPYC)."]}